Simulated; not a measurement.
{"material": "amorphous B₅₀Si₃₆Al₈Ca₆ oxide", "nominal_atomic_percent": {"Al": 3.02, "B": 18.87, "Ca": 2.26, "O": 62.26, "Si": 13.58}, "how_its_cells_were_made": "The learned potential PET-MAD-S 1.6 cooled 6 melts of about 101 atoms (starting temperature 3900 to 4500 K) at 110 to 120 K/ps, with its pressure corrected to DFT's, to 45% of their starting temperature, and then to 300 K in a few ps. VASP, in r²SCAN+rVV10 without spin, then relaxed each glass's atoms and volume at 0 K. Springs kept the hot anions from pairing. So fast a quench leaves more disorder than a real glass has, and the composition may really crystallise or unmix.", "cell": "Number 3 of 6. One cell's values scatter about the glass's.", "atoms_in_the_cell": {"Al": 3, "B": 19, "Ca": 2, "O": 63, "Si": 14}, "structure": {"method": "A learned potential's quench, last relaxed in r²SCAN+rVV10 by our DFT code.", "cubic_cell_side_angstrom": 11.15, "positions_angstrom": {"Al": [[4.18, 10.23, 8.89], [7.86, 1.83, 9.79], [11.06, 2.34, 9.4]], "B": [[9.55, 1.44, 4.54], [9.72, 2.88, 0.5], [3.36, 8.62, 0.19], [6.28, 6.16, 9.62], [1.71, 10.41, 0.45], [10.88, 10.63, 1.57], [10.29, 5.35, 5.85], [9.79, 1.73, 6.8], [2.95, 8.4, 6.85], [4.05, 11.04, 0.18], [1.15, 4.01, 6.23], [9.02, 8.75, 6.78], [7.61, 3.04, 7.28], [10.23, 8.7, 2.77], [9.12, 10.75, 3.02], [4.72, 7.86, 2.3], [10.5, 7.73, 5.09], [6.58, 3.49, 2.78], [8.86, 4.68, 1.58]], "Ca": [[0.99, 11.03, 6.91], [1.43, 7.65, 2.02]], "O": [[4.32, 2.77, 0.65], [8.76, 0.47, 4.01], [4.15, 0.66, 10.04], [0.43, 10.93, 0.46], [10.84, 6.58, 5.76], [1.65, 3.85, 4.97], [6.67, 3.64, 6.48], [5.07, 0.26, 1.08], [5.58, 5.85, 5.25], [8.87, 5.64, 0.61], [9.7, 2.7, 4.06], [4.16, 9.65, 10.69], [2.79, 3.51, 2.74], [8.65, 3.36, 1.19], [3.58, 2.93, 8.98], [3.42, 7.37, 10.68], [1.91, 3.7, 7.31], [2.86, 5.69, 8.82], [4.06, 5.31, 1.45], [8.6, 2.34, 6.57], [9.58, 2.12, 10.5], [7.61, 3.08, 8.61], [7.26, 3.63, 3.96], [5.96, 5.48, 10.75], [3.66, 8.43, 1.65], [8.19, 9.79, 7.04], [7.93, 0.31, 9.01], [7.66, 8.87, 9.43], [2.17, 4.15, 0.22], [6.73, 1.95, 11.04], [6.49, 4.65, 2.03], [4.67, 7.85, 3.68], [7.57, 6.23, 9.22], [10.95, 3.36, 0.86], [1.96, 9.16, 6.45], [11.01, 4.34, 6.43], [3.38, 8.44, 8.28], [4.41, 4.63, 7.19], [5.75, 7.22, 1.63], [1.43, 1.53, 9.63], [10.82, 7.8, 3.77], [3.71, 7.51, 6.13], [9.77, 7.41, 10.1], [9.74, 0.16, 1.9], [10.14, 7.86, 1.54], [2.73, 0.09, 0.7], [6.1, 2.29, 2.44], [2.99, 0.24, 8.02], [5.31, 6.78, 8.87], [9.22, 4.99, 2.84], [1.92, 9.07, 0.21], [4.41, 3.56, 4.86], [0.32, 5.97, 0.43], [10.54, 1.6, 7.91], [9.05, 9.4, 3.14], [10.34, 1.1, 5.67], [0.19, 9.64, 2.43], [9.05, 5.03, 5.37], [0.18, 4.07, 9.59], [3.16, 5.79, 4.17], [5.73, 10.15, 8.16], [9.89, 8.8, 5.71], [9.09, 7.64, 7.59]], "Si": [[10.0, 6.77, 0.4], [8.8, 4.05, 4.11], [2.96, 1.44, 9.19], [3.74, 7.03, 9.15], [3.19, 4.25, 8.13], [7.32, 10.12, 8.43], [5.59, 1.78, 0.97], [0.63, 4.42, 11.08], [3.34, 3.86, 1.26], [4.31, 6.79, 4.82], [8.5, 7.54, 9.1], [5.37, 4.37, 5.93], [5.6, 5.68, 1.15], [3.04, 4.15, 4.19]]}}, "density": {"method": "The volume that VASP's r²SCAN+rVV10 gave after the learned potential's quench.", "known_error": "It was 4% from the measured density (root mean square) in 45 oxide glasses and dense films.", "g_per_cm3": 2.12}, "thermal_conductivity": {"method": "Calculated by the harmonic theory of Allen and Feldman, in r²SCAN+rVV10 without spin, by our plane-wave PAW DFT code. That relaxed the cell's atoms again at its volume, to 0.003 eV/Å, and found its force constants by perturbation theory, at 500 eV and Γ. They were interpolated to 4×4×4 wavevectors, with the long-ranged forces of the Born charges. A mode's diffusivity sums its couplings to the others by the heat flux, and we gave that sum's delta function a Gaussian's standard deviation of 1.8 meV, which is four spacings of the lower half of the modes. The modes have Bose–Einstein statistics, and the structure is frozen at every temperature. Anharmonicity, the long free paths of sound waves, any electrons' heat and a film's interfaces are left out.", "known_error": "It usually reads low, and it failed its check on films. For about 55 bulk oxide glasses at room temperature, it gave a median 0.8 of the measured value, and 0.65 to 1.1 for eight in ten. About a quarter of those were measured as diffusivities, which we multiplied by our own heat capacities. For 19 oxide and nitride films the median was 0.8 too, but that range was 0.5 to 1.6, and it predicted the changes between one laboratory's films no better than assuming none. In–Zn and In–Ga–Zn oxides read 0.45 to 0.75, and no oxide of Hf or Zr could be checked. Other temperatures are nearly unchecked, and the cold values can be much lower still, as Si₃N₄'s was at 100 K.", "cautions": ["Some of these results are doubtful; see the notes after them."], "at_300_k_w_per_m_k": 0.704, "along_x_y_and_z_at_300_k_w_per_m_k": [0.689, 0.656, 0.767], "by_temperature_w_per_m_k": {"100 K": 0.355, "150 K": 0.481, "200 K": 0.574, "250 K": 0.647, "300 K": 0.704, "400 K": 0.788, "500 K": 0.845, "600 K": 0.884}, "notes_on_the_results": {"cautions": ["In this cell, some interpolated modes away from Γ are imaginary, and are left out."]}}, "dielectric_response": {"method": "Perturbation theory in r²SCAN+rVV10 by our DFT code, on a shifted 2×2×2 mesh, with the ions' part from the harmonic modes at Γ. One soft mode can dominate that part in a cell.", "known_error": "These weren't themselves checked against measurements. In 356 oxide cells both constants were a median 2% above those of a method in VASP, whose static constant erred by about 25% against measured oxides. That one was 1.6 to 1.8 times too high for five of nine films with much La or Zr, and only 0.4 to 0.6 of the four highest measured constants, those of Nb₂O₅, SrTa₂O₆, LaLuO₃ and a bismuth borate.", "electronic_dielectric_constant": 2.19, "static_dielectric_constant": 4.77, "mean_born_charges_e": {"Al": 2.73, "B": 2.22, "Ca": 2.35, "O": -1.58, "Si": 3.17}}, "run_times": ["r²SCAN+rVV10 relaxation, perturbation theory with a field and Allen–Feldman sums in our DFT code (101 atoms): 419 s on 16 vCPUs (AMD EPYC)."]}